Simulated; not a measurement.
{"material": "amorphous InGaZnO₄", "defect": "Zr in place of In", "method": "These results are calculated by density functional theory, in the hybrid HSE06 unless a key names another functional. The film is modelled by 6 periodic cells, with no surface, which were chosen from 8 for a low energy and a wide gap. First the learned potential PET-MAD-S 1.6 quenched them from the melt at about 60 K/ps, with springs to keep hot anions from pairing. r²SCAN then aged each by keeping whichever of over 100 local disturbances lowered it, and r²SCAN+rVV10 relaxed it to zero stress. Plain r²SCAN then relaxed its atoms once more. Each site is a random In atom of a cell. The film only relaxes about the defect, and isn't melted or annealed with it, so an impurity that was there during growth may be bonded otherwise. Our plane-wave PAW DFT code relaxed each charge at fixed volume and spin, first in r²SCAN (500 eV) from distorted starts and from the neighbouring charges' structures, and then in HSE06 (450 eV) from the best of those, at the k-point (¼, ¼, ¼), with Γ too for the band edges. Spin–orbit coupling and zero-point motion are left out. Charged cells have Kumagai and Oba's correction, and vertical levels that of Gake et al., both in our own code, with the film's dielectric constants from perturbation theory in r²SCAN, at Γ in one to three of its cells.", "known_error": "In our tests, mostly on vacancies, H and main-group guests in oxides and nitrides, a site's thermodynamic level in HSE06 moved by 0.05 eV in VASP at the same structures (root mean square), by 0.2 in a cell four times as large, and by 0.2 with 60% more starts, which moved a mean of six sites by 0.1. Most hardly moved, and a few by 1 eV or more. Those starts moved HSE06's vertical levels by 0.4 eV, and formation energies in both HSE06 and r²SCAN by 0.2, apart from two sites in Si₃N₄. Where we compared them, HSE06's gaps of such cells lay from about 1.5 eV under measured ones (SiO₂ and AlN) to about 1 over (Nb₂O₅), so whether a level near an edge is in a real film's gap isn't settled.", "check_against_measurements": "In HSE06, eleven vertical levels in amorphous oxides were 0.9 eV from measured absorption, photoemission and detrapping energies (root mean square), which misses our bar of 0.6, though an absorption also has the attraction that these leave out. The error in a change was 1.2 eV, against 2.1 for predicting none. HSE06's thermodynamic levels in two silicate glasses failed against redox potentials in melts: under 80% of pairs were in order, and changes were worse than predicting none. A melt compensates each charge and these cells don't, and the errors follow the defect's charge, by about 1 eV for each unit.", "definitions": "A level is the Fermi level at which two relaxed charges are equal in energy, whatever barrier lies between them. A vertical level keeps the atoms of its first charge, and has no attraction between electron and hole. Each method's edges are its own highest filled and lowest empty levels of the same cell with nothing added. They can be tail states, and they and the film's own traps can lie on the miscoordinated atoms that a fast quench leaves. U is the level at which a charge gains an electron less that at which it loses one. It is given only at sites where every carrier is on or beside the defect, and the spin on the Zr changes in both steps with no bond between anions made or broken, so its mean needn't be the difference of the mean levels. A carrier counts as spread if under about half of it lies in a sphere of 15 atoms' volume. So small a cell can't hold a shallow, hydrogen-like state. A state with no unpaired electron is spin-restricted. Each method has its own state of each charge, which is the lowest that it found, except that one with a spread carrier has to be 0.7 eV lower to count, and one with a carrier trapped elsewhere 0.5 eV. Charges that weren't tried can be lower, as the film itself can trap further carriers. A bond is any contact within 0.45 Å of the covalent radii's sum that no third atom bridges at over 80°. Formation energies have the Fermi level at the method's own valence edge, and exchange atoms with ω-Zr and tetragonal In. They leave out what the glass itself gained, where undoing the defect shows a gain. If the Zr held all the change, its formal valence would be the charge plus 3.", "charges_tried": ["+1", "0", "−1"], "sites": 6, "levels": [{"charges": "+1/0", "above_valence_edge_in_hse06_ev": null, "below_conduction_edge_in_hse06_ev": null, "above_valence_edge_by_site_in_hse06_ev": [null, null, null, null, null, null], "notes_on_hse06": ["At all 6 sites there is no value, as a carrier is spread over the cell at charge 0."]}, {"charges": "0/−1", "above_valence_edge_in_hse06_ev": null, "below_conduction_edge_in_hse06_ev": null, "above_valence_edge_by_site_in_hse06_ev": [null, null, null, null, null, null], "notes_on_hse06": ["At all 6 sites there is no value, as a carrier is spread over the cell at charge 0 and −1."]}], "states_in_hse06": [{"charge": "+1", "sites_where_it_is_the_lowest_of_the_charges_tried_somewhere_in_the_gap": 6, "sites_by_unpaired_electrons": {"0": 6}, "bonds_of_the_added_Zr": {"O": {"mean_number": 6.0, "mean_length_angstrom": 2.13}}, "formation_energy_in_r2scan_ev": {"mean": -6.7, "standard_deviation": 0.19, "sites": 6}}, {"charge": "0", "sites_by_where_its_carriers_lie": {"some spread over the cell": 6}, "sites_where_it_is_the_lowest_of_the_charges_tried_somewhere_in_the_gap": 0}, {"charge": "−1", "sites_by_where_its_carriers_lie": {"some spread over the cell": 6}, "sites_where_it_is_the_lowest_of_the_charges_tried_somewhere_in_the_gap": 0}], "film": {"cells": 6, "atoms_in_a_cell": {"Ga": 15, "In": 15, "O": 60, "Zn": 15}, "atoms_of_all_its_cells_by_number_of_bonds_in_r2scan": {"Ga": {"4": 48, "5": 37, "6": 5}, "In": {"5": 43, "6": 47}, "O": {"2": 1, "3": 147, "4": 210, "5": 2}, "Zn": {"3": 1, "4": 60, "5": 28, "6": 1}}, "density_in_r2scan_rvv10_g_per_cm3": 6.09, "static_dielectric_constant_in_r2scan": 12.78, "electronic_dielectric_constant_in_r2scan": 4.14, "gap_in_hse06_ev": 2.69, "gap_in_r2scan_ev": 1.5, "cells_found_to_trap_one_hole_stably_with_nothing_added_in_hse06": "6 of 6", "level_of_that_hole_above_valence_edge_in_hse06_ev": {"mean": 0.62, "standard_deviation": 0.11, "sites": 6}, "cells_found_to_trap_one_electron_stably_with_nothing_added_in_hse06": "0 of 6"}, "run_times": ["a batch of r²SCAN relaxations in our DFT code, 52 runs (105 atoms): 16 to 506 s each on 16 vCPUs (AMD EPYC).", "a batch of r²SCAN single points in our DFT code, 6 runs (105 atoms): 10 to 14 s each on 16 vCPUs (AMD EPYC).", "a batch of HSE06 relaxations in our DFT code, 30 runs (105 atoms): 58 to 1,637 s each on 16 vCPUs (AMD EPYC).", "a batch of HSE06 single points in our DFT code, 6 runs (105 atoms): 35 to 43 s each on 16 vCPUs (AMD EPYC)."]}